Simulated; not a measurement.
{"formula": "La7VO7Se5", "space_group": "Cmcm", "property": "orbital make-up of the electronic states", "method": {"name": "r²SCAN, with Löwdin's projections of the states", "program": "our DFT code", "known_error": "In our tests on 61 crystals, our DFT code and VASP agreed within 0.05 eV on a centre and 1 point on a share nine times in ten, but another choice of orbitals often changes a share by 10 to 60% of itself, and typically moves a centre by 0.1 eV, or by 0.3 for an early metal's d and 0.7 for a metal's p."}, "notes": ["Our DFT code projects the states on free atoms' orbitals, made orthogonal by Löwdin's method, and our own script averages over energy, so counts and shares are approximate.", "A shell's centre is the mean energy of the middle 80% of its filled states, over all its element's atoms, and its marks are the means around their 10% and 90% points. Its count includes its share of the bonds, so a formally empty shell has one too.", "What a shell has below the lowest energy that is counted, as in the 2s bands of N, O and F, is left out, so its count can be short.", "Energies are from the valence-band top, and states are counted down to −12 eV. A shell may have gaps between its marks, so its centre is a mean and needn't be a level. Weight in a distant band can pull a mark far out, and the centre too.", "The shares of the highest filled and the lowest empty state are means over any states that are degenerate with them. Those within 0.3 eV can differ, since a flatter band nearby can outweigh that state.", "The rest of the states lies in shells that aren't named, such as most elements' outer s, or in no orbital, as between the atoms. Most metals' empty p shells aren't projected on, so their neighbours' counts and shares take in part of that weight.", "The d shell of La is wide enough to take in part of the neighbours' states, so its weight in the filled states can be too high.", "The f shell of La is empty in the free atom, so its count is mixed in from other states, and its weight in the filled states depends much on the projection.", "r²SCAN puts the empty f levels of La too low, so their share of the lowest empty states can be too high.", "These states are calculated without spin–orbit coupling, which would split Se 4p.", "The remaining notes are on the crystal's structure and ground state.", "r²SCAN can choose the wrong magnetic order, or give one to a crystal that really has none."], "caution": "The crystal's structure or ground state is in some doubt; see the notes after the results.", "values": {"filled_shells": {"La 5d": {"electrons_per_atom": 1.3, "centre_eV": -3.52, "lower_mark_eV": -5.8, "upper_mark_eV": -1.7}, "La 4f": {"electrons_per_atom": 0.2, "centre_eV": -2.7, "lower_mark_eV": -4.2, "upper_mark_eV": -1.2}, "V 3d": {"electrons_per_atom": 3.3, "centre_eV": -1.94, "lower_mark_eV": -4.6, "upper_mark_eV": -0.1}, "O 2p": {"electrons_per_atom": 4.7, "centre_eV": -3.59, "lower_mark_eV": -4.5, "upper_mark_eV": -2.3}, "Se 4p": {"electrons_per_atom": 4.7, "centre_eV": -2.09, "lower_mark_eV": -3.8, "upper_mark_eV": -1.0}}, "shares_within_0.3_eV_of_the_valence_band_top_percent": {"V 3d": 74, "O 2p": 13, "Se 4p": 7, "La 5d": 3, "La 4f": 2, "the rest": 1}, "shares_within_0.3_eV_of_the_conduction_band_bottom_percent": {"V 3d": 79, "O 2p": 9, "Se 4p": 5, "La 5d": 4, "La 4f": 2, "the rest": 1}, "shares_of_the_highest_filled_state_percent": {"V 3d": 69, "Se 4p": 13, "O 2p": 12, "La 5d": 3, "La 4f": 2, "the rest": 1}, "shares_of_the_lowest_empty_state_percent": {"V 3d": 78, "O 2p": 10, "La 5d": 4, "Se 4p": 3, "La 4f": 3, "the rest": 2}, "other_spins_edge_below_the_valence_band_top_eV": 0.41, "other_spins_edge_above_the_conduction_band_bottom_eV": 0.81, "top_and_bottom_have_opposite_spins": false}, "structure": {"cell": {"a": 3.998, "b": 12.922, "c": 32.334}, "sites": [["La", "4c", 0, 0.0589, 0.25], ["La", "8f", 0, 0.0369, 0.114], ["La", "8f", 0, 0.3234, 0.0629], ["La", "8f", 0, 0.3677, 0.187], ["V", "4a", 0, 0, 0], ["O", "4c", 0, 0.4672, 0.25], ["O", "8f", 0, 0.0231, 0.6831], ["O", "8f", 0, 0.0802, 0.5514], ["O", "8f", 0, 0.4423, 0.1174], ["Se", "4c", 0, 0.7485, 0.25], ["Se", "8f", 0, 0.2741, 0.6318], ["Se", "8f", 0, 0.38, 0.5297]], "relaxed_in": "r²SCAN", "starting_structure": "a calculated one from the Open Quantum Materials Database"}, "ground_state": {"method": "r²SCAN", "program": "our DFT code", "energy_above_hull_meV_per_atom": 0, "magnetic_order": "ferromagnetic", "kind_of_order_is_decided_in_this_method": false}, "notes_on_the_results": {"notes": ["The remaining notes are on the crystal's structure and ground state.", "The magnetic order is undecided, since the lowest states are too close to rank with confidence.", "A distortion to a lower symmetry shifts atoms by up to 0.04 Å, which is averaged out in the structure that is given.", "Without a U, the gap in r²SCAN of a compound with moments on an open d shell can be several times too narrow."]}, "run_times": {"this_property": ["Our DFT code, r²SCAN single point with density of states (80 atoms, 80 k-points, 576-point k-mesh for the density of states, spin-polarised): 77 min on 32 vCPUs (Intel Xeon)."]}}